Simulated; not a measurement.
{"formula": "CoMo2Sb2O10", "space_group": "C2/c", "property": "relaxed structure and formation energy", "method": {"name": "r²SCAN+U (U = 2.3 eV on Co and 2.7 eV on Mo)", "program": "dft", "known_error": "On oxides and halides with a U in our tests, it missed measured formation enthalpies by 0.03 eV per atom and volumes by 1% on average. Its competing phases and elements may have used any of our builds. Put on one zero, their energies agreed within 0.13 meV per atom in nine of ten, but about one magnetic run in fifty ended in another state."}, "notes": ["The values with spin–orbit coupling rest on a further run, with no atom moved and the spins started along c. All the others leave it out.", "The hull is built from a list of measured and predicted phases of these elements, in the same method. Most of those were relaxed by a learned potential and then loosely by DFT, which in a few left the potential's cell as it was.", "The energies of the metals with a U, and of O₂, F₂ and Cl₂, each have a shift that is fitted to measured formation enthalpies.", "A label such as O1 counts that element's sites, in the structure's order.", "The formation energy is relative to Co's fitted energy, Mo's fitted energy, rhombohedral Sb and O₂'s fitted energy.", "Our list of phases has no other structure of this formula, so none was compared.", "In our tests on oxides, the gap in r²SCAN with a U missed measured ones by 0.5 eV on average, and was about as often too wide as too narrow.", "r²SCAN+U can choose the wrong magnetic order, or give one to a crystal that really has none."], "caution": "Some of these results are doubtful; see the notes after them.", "values": {"formation_energy_eV_per_atom": -1.722, "energy_above_hull_meV_per_atom": 80, "band_gap_eV": 2.34, "gap_is_direct": false, "least_direct_gap_eV": 2.39, "density_g_per_cm3": 5.4, "volume_Å3_per_atom": 13.41, "magnetic_order": "ferromagnetic", "kind_of_order_is_decided_in_this_method": false, "net_moment_μB_per_formula_unit": 3.0, "formation_energy_with_spin_orbit_eV_per_atom": -1.716, "band_gap_with_spin_orbit_eV": 2.33, "dimensions_of_bonding": 2, "is_polar": false, "nearest_neighbours_Å": {"Mo–O": 1.7, "Sb–O": 1.97, "Co–O": 2.06}, "neighbours": {"Co": "6 O (2 at 2.06, 2 at 2.07 and 2 at 2.15 Å) [CoO₆ octahedron, angles 77 to 101°]", "Mo": "6 O at 1.70 to 2.23 Å [MoO₆ octahedron, uneven bonds, angles 71 to 104°]", "Sb": "3 O (1 at 1.97, 1 at 1.99 and 1 at 2.03 Å) [SbO₃ trigonal pyramid]", "O1": "1 Mo at 1.79 Å and 2 Co at 2.06 and 2.15 Å", "O2": "2 Mo at 1.86 and 2.23 Å and 1 Co at 2.07 Å", "O3": "2 Mo at 1.99 and 2.21 Å and 1 Sb at 2.03 Å", "O4": "1 Mo at 1.70 Å", "O5": "2 Sb at 1.97 and 1.99 Å (122° apart)"}, "shortest_distances_of_other_pairs_Å": {"Co–Co": 3.13, "Mo–Mo": 3.35, "Co–Mo": 3.44, "Sb–Sb": 3.47, "Mo–Sb": 3.56}, "lowest_mixture_of_other_formulas": [{"formula": "CoSb2O6", "space_group": "P4_2/mnm", "share_of_atoms": 0.6, "formation_energy_eV_per_atom": -1.635, "structure_is_from": "the Materials Project"}, {"formula": "MoO2", "space_group": "P4_2/mnm", "share_of_atoms": 0.4, "formation_energy_eV_per_atom": -2.052, "structure_is_from": "the Materials Project"}], "energy_above_that_mixture_meV_per_atom": 80}, "structure": {"cell": {"a": 27.614, "b": 5.825, "c": 5.019, "beta": 94.74}, "sites": [["Co", "4e", 0, 0.1608, 0.25], ["Mo", "8f", 0.0825, 0.3097, 0.7723], ["Sb", "8f", 0.1915, 0.2943, 0.2047], ["O", "8f", 0.0399, 0.1285, 0.9224], ["O", "8f", 0.048, 0.3873, 0.4515], ["O", "8f", 0.1232, 0.4076, 0.0991], ["O", "8f", 0.1257, 0.1251, 0.6782], ["O", "8f", 0.2129, 0.4053, 0.8636]], "relaxed_in": "r²SCAN+U (U = 2.3 eV on Co and 2.7 eV on Mo)", "before_relaxation": {"source": "a calculated one from the Open Quantum Materials Database", "space_group": "C2/c", "cell": {"a": 27.015, "b": 5.738, "c": 4.979, "beta": 93.76}, "sites": [["Co", "4e", 0, 0.1629, 0.25], ["Mo", "8f", 0.0855, 0.3062, 0.7645], ["Sb", "8f", 0.1957, 0.2837, 0.2154], ["O", "8f", 0.0409, 0.1228, 0.9204], ["O", "8f", 0.0491, 0.3867, 0.443], ["O", "8f", 0.1263, 0.407, 0.0913], ["O", "8f", 0.1306, 0.1164, 0.6624], ["O", "8f", 0.2183, 0.3977, 0.8602]]}}, "notes_on_the_results": {"notes": ["DFT reaches this structure both by itself and after a learned potential has taken the relaxation's first steps. No distortion of lower symmetry was looked for, except any that an order of spins or orbitals brings, so the crystal may be unstable against one.", "Another state ties with parallel spins, which are shown by convention.", "Through its 6 O, Co shares edges with 2 Co, and corners with 8 Mo. Through its 6 O, Mo shares edges with 2 Mo, and corners with 4 Co and 2 Sb. Through its 3 O, Sb shares corners with 2 Mo and 2 Sb (Sb–O–Sb 122°).", "The strongest bonds, judged by their lengths, form layers, and the shortest contact between those is Sb–O at 2.93 Å.", "The magnetic order is undecided, since the lowest states are too close to rank with confidence.", "The gap depends on the order: in r²SCAN+U and on the same k-points, another state, with opposed spins and no net moment, has a gap that is 0.24 eV wider.", "Occupations of the d shells' natural orbitals, out of 1 for each spin, with U = 2.3 eV on Co and 2.7 eV on Mo: Co, majority 1.00 × 2, 0.99, 0.98 × 2 and minority 0.99 × 2, 0.11, 0.10, 0.04; Mo, majority 0.42, 0.40, 0.39 × 2, 0.36 and minority 0.42, 0.40, 0.39, 0.38, 0.33.", "The electrons with a U may settle in several states, and this is the lowest that a search found in this cell.", "The band gap runs from the top of the valence bands at Γ in the majority spin to the bottom of the conduction bands at Γ in the other. The least direct gap within one spin lies at the zone-boundary point k = (1, 0, 0). Here k is in the reciprocal axes of the conventional cell."]}, "run_times": {"relaxation_and_ground_state": ["The learned potential PET-OMat, first guess at the structure, which DFT may not use (30 atoms): 9 s on 4 vCPUs (Intel Xeon).", "r²SCAN+U single point, 17 runs (spin-polarised): from 8 s (30 atoms, 25 k-points) to 52 s (60 atoms, 30 k-points, light settings) on 16 vCPUs (AMD EPYC), summing to 5.9 min.", "r²SCAN+U single point, 3 runs (30 atoms, light settings): from 13 s (25 k-points) to 23 s (20 k-points, spin-polarised) on 4 vCPUs (AMD EPYC), summing to 59 s.", "r²SCAN+U search for the lowest filling of the orbitals, 3 runs (30 atoms, 9 k-points, spin-polarised, light settings): 30 s to 3.9 min each on 4 vCPUs (AMD EPYC), summing to 8.1 min.", "r²SCAN+U relaxation, 5 runs (spin-polarised): from 30 s (30 atoms, 20 k-points, 9 steps) to 1.7 min (60 atoms, 64 k-points, 2 steps) on 16 vCPUs (AMD EPYC), summing to 4.2 min.", "r²SCAN+U single point with band energies, 3 runs (30 atoms, spin-polarised): from 10 s (20 k-points, bands at 12 k-points) to 48 s (128 k-points, bands at 53 k-points) on 16 vCPUs (AMD EPYC), summing to 87 s.", "r²SCAN+U+SOC single point with band energies (30 atoms, 20 k-points, bands at 12 k-points): 40 s on 16 vCPUs (AMD EPYC).", "Together these used 3.9 vCPU-hours."]}}